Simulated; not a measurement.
{"material": "Ta₂B on ZnO(0001)", "family": "contacts to zinc oxide and gallium oxide", "design": {"semiconductor": "ZnO", "face": "(0001)", "contact": "Ta2B"}, "name": "Ta₂B on ZnO(0001)", "semiconductor": "ZnO", "semiconductor_face": "(0001)", "contact": "Ta2B", "contact_structure": "relaxed from COD 1511330", "contact_space_group": "I4/mcm", "spin": "none, so any magnetic order is left out", "terminating_element": null, "segregated_element": null, "method": "Periodic cells of alternating semiconductor and contact, each with two interfaces and its own orientation of the contact, which takes the strain. The learned potential PET-MAD chose each cell's endings and arrangement. Our DFT code then relaxed all but the semiconductor's middle in r²SCAN (PAW, 480 eV). A barrier joins r²SCAN's Fermi level to the bulk's HSE06 band edges through the electrostatic potential in that middle, with spin–orbit coupling in the valence edge. It is the named face's, and the interface energy is the mean of that face's and the opposite one's. The interface energy is against the bulk semiconductor and the strained contact, whose strain energy is the learned potential's, at the chemical potentials given, which are in the middle of any range that is left free, and against the pure element for any added atoms. That with no reservoir has each cell at the potentials that favour it least, of those that the two crystals allow. A relaxation has settled once its forces are under 0.12 eV/Å and the next step promises under 0.03 eV, or once they are under 0.35 eV/Å and two steps have gained under 0.03 eV.", "check_against_measurements": {"summary": "This method failed its comparison with measurements on such contacts. Against published electron barriers of 28 contacts on ZnO and β-Ga₂O₃, it was 0.57 eV off (root mean square), and 0.28 eV too low on average. The difference between two contacts was 0.75 eV off, which is worse than the 0.25 eV of predicting none, as it makes barriers vary with the metal far more than measured ones do. Compounds and interface energies are unchecked. That comparison came before the search was made to favour stoichiometric faces, and a rerun of most of its cases was still worse than predicting none. The calculated gaps of ZnO and β-Ga₂O₃ are only 2.50 and 4.19 eV, against a measured 3.35 (as quoted in Allen's thesis, University of Canterbury, 2008) and 4.88 (as quoted by Mock et al., Physical Review B 96, 245205, 2017), so hole barriers are probably too low. So these values are this method's, and aren't known to be a real contact's.", "properties": {}}, "notes": ["on this polar face the barrier is rough, as the potential's slope in the semiconductor's middle is followed in a straight line to the face", "every interface is clean and at 0 K; the search lets the outer 3 to 4 Å of each crystal mix, which for a reactive metal can take up most or all of the contact, as that may be only 11 Å thick", "the search is short and can miss the lowest arrangement, and the barriers have no image lowering or band bending", "the k-mesh is shifted to leave out the zone's centre, so states at a band's very edge aren't sampled; a negative barrier means that the Fermi level lies in the band, and its size is rough", "VASP supplied the band edges' small steps from the k-mesh to the true extrema, and the spin–orbit shift", "in choosing the cells, any more or less O than a stoichiometric face has was priced at whichever end of the semiconductor's range of chemical potentials favours it least", "the search could add or remove outer atoms, so the element that meets the contact needn't be the one that usually ends this face"], "caution": "Some of these results are doubtful; see the notes after them.", "electron_barrier_eV": -0.8, "hole_barrier_eV": 3.3, "hse06_band_gap_eV": 2.5, "interface_energy_J_per_m2": -1.04, "interface_energy_with_no_reservoir_J_per_m2": 1.4, "values_are": "means over the cells", "cells_without_a_result": 0, "barrier_standard_error_eV": 0.19, "barrier_standard_error_is": "from the 0.27 eV by which such a contact's cells usually scatter", "chemical_potentials_against_the_elements_eV": {"Zn": -1.64, "O": -1.64, "Ta": -0.44, "B": -0.88}, "cells": [{"contact_face": "(100)", "contact_strains_percent": [-0.1, -3.0], "area_angstrom2": 54.5, "formula": "B16O57Ta40Zn48", "electron_barrier_eV": -0.97, "hole_barrier_eV": 3.47, "interface_energy_J_per_m2": -1.17, "rough_electron_barrier_at_the_opposite_face_eV": 0.24, "depth_of_the_deepest_atom_whose_bonding_differs_from_the_bulks_angstrom": 5.5, "k_mesh": [6, 4, 1], "largest_force_eV_per_angstrom": 0.073, "relaxation_settled": true, "thickest_mixed_layer_angstrom": 0.0, "contact_atoms": 56, "contact_atoms_over_3.6_angstrom_from_the_semiconductors": 29, "structure_from_the_learned_potential": {"lattice_angstrom": [[0.0, 5.61, 0.0], [-9.716, 0.0, 0.0], [-1.997, -1.246, 36.582]], "species": ["Ta", "Ta", "Ta", "Ta", "B", "B", "B", "B", "Ta", "Ta", "Ta", "Ta", "Ta", "Ta", "Ta", "Ta", "O", "O", "O", "O", "O", "O", "O", "Zn", "Zn", "Zn", "Zn", "Zn", "Zn", "O", "O", "O", "O", "O", "O", "Zn", "Zn", "Zn", "Zn", "Zn", "Zn", "O", "O", "O", "O", "O", "O", "Zn", "Zn", "Zn", "Zn", "Zn", "Zn", "O", "O", "O", "O", "O", "O", "Zn", "Zn", "Zn", "Zn", "Zn", "Zn", "O", "O", "O", "O", "O", "O", "Zn", "Zn", "Zn", "Zn", "Zn", "Zn", "O", "O", "O", "O", "O", "O", "Zn", "Zn", "Zn", "Zn", "Zn", "Zn", "O", "O", "O", "O", "O", "O", "Zn", "Zn", "Zn", "Zn", "Zn", "Zn", "Zn", "Zn", "Zn", "O", "O", "O", "O", "Zn", "Zn", "O", "Zn", "O", "O", "O", "O", "O", "Ta", "O", "O", "O", "O", "Ta", "Ta", "Ta", "Ta", "Ta", "Ta", "Ta", "B", "B", "B", "B", "Ta", "Ta", "Ta", "Ta", "Ta", "Ta", "Ta", "Ta", "B", "B", "B", "B", "Ta", "Ta", "Ta", "Ta", "Ta", "Ta", "Ta", "Ta", "B", "B", "B", "B", "Ta", "Ta", "Ta", "Ta"], "cartesian_positions_angstrom": [[-2.242, 0.496, -15.673], [-7.098, 0.514, -15.692], [-4.664, 2.383, -15.552], [-9.54, 2.369, -15.511], [-3.18, 4.186, -14.621], [-8.084, 4.22, -14.603], [-6.154, 4.206, -14.61], [-1.292, 4.194, -14.574], [-4.629, 0.335, -13.784], [-7.141, 2.306, -13.707], [-9.538, 0.368, -13.646], [-2.235, 2.277, -13.622], [-4.752, 3.245, -12.695], [-9.459, 3.356, -12.579], [-7.05, 5.154, -12.574], [-2.319, 5.058, -12.53], [-5.764, 1.351, -12.449], [-8.34, 1.398, -12.282], [-1.199, 1.146, -12.265], [-2.874, 3.166, -11.828], [-5.027, 2.905, -10.623], [-3.031, 5.597, -10.615], [-6.659, 5.521, -10.552], [-3.331, 1.897, -10.197], [-6.682, 1.893, -10.15], [-4.834, 4.801, -10.095], [-8.203, 4.354, -10.09], [-9.592, 2.238, -10.019], [-1.265, 4.591, -10.019], [-3.231, 1.908, -8.242], [-4.84, 4.718, -8.144], [-8.116, 4.631, -8.149], [-6.496, 1.866, -8.17], [-0.016, 1.841, -8.133], [-1.591, 4.662, -8.123], [-4.873, 2.825, -7.556], [-3.216, 0.037, -7.536], [-6.493, 5.604, -7.533], [-1.644, 2.788, -7.479], [-9.689, 5.596, -7.468], [-8.088, 2.775, -7.45], [-6.478, -0.001, -5.562], [-8.097, 2.8, -5.513], [-3.234, 0.011, -5.569], [-4.858, 2.808, -5.582], [0.002, -0.0, -5.525], [-1.628, 2.804, -5.536], [-8.085, 4.678, -4.889], [-0.009, 1.87, -4.885], [-4.854, 4.674, -4.913], [-6.46, 1.862, -4.899], [-1.63, 4.68, -4.895], [-3.257, 1.87, -4.896], [-8.097, 4.675, -2.929], [0.0, 1.87, -2.929], [-4.858, 4.675, -2.929], [-6.478, 1.87, -2.929], [-1.619, 4.675, -2.929], [-3.239, 1.87, -2.929], [-6.478, 0.0, -2.296], [-8.097, 2.805, -2.296], [-3.239, 0.0, -2.296], [-4.858, 2.805, -2.296], [0.0, 0.0, -2.296], [-1.619, 2.805, -2.296], [-6.478, 0.0, -0.316], [-8.097, 2.805, -0.316], [-3.239, 0.0, -0.316], [-4.858, 2.805, -0.316], [0.0, 0.0, -0.316], [-1.619, 2.805, -0.316], [-8.097, 4.675, 0.316], [0.0, 1.87, 0.316], [-4.858, 4.675, 0.316], [-6.478, 1.87, 0.316], [-1.619, 4.675, 0.316], [-3.239, 1.87, 0.316], [-8.097, 4.675, 2.296], [0.0, 1.87, 2.296], [-4.858, 4.675, 2.296], [-6.478, 1.87, 2.296], [-1.619, 4.675, 2.296], [-3.239, 1.87, 2.296], [-6.478, 0.0, 2.929], [-8.097, 2.805, 2.929], [-3.239, 0.0, 2.929], [-4.858, 2.805, 2.929], [0.0, 0.0, 2.929], [-1.619, 2.805, 2.929], [-6.492, -0.005, 4.929], [-8.072, 2.861, 4.887], [-3.242, -0.0, 4.964], [-4.827, 2.757, 4.936], [-0.015, 0.034, 4.938], [-1.644, 2.769, 4.945], [-8.112, 4.718, 5.567], [0.005, 1.903, 5.68], [-4.882, 4.636, 5.487], [-6.485, 1.867, 5.488], [-1.612, 4.652, 5.254], [-3.237, 1.848, 5.664], [-8.45, 2.674, 7.597], [-6.507, 5.63, 8.157], [-5.032, 2.746, 8.088], [-4.958, 4.563, 7.451], [-6.635, 1.86, 7.519], [-8.185, 4.668, 7.632], [-3.352, 1.806, 7.696], [-0.094, 5.404, 8.36], [-3.53, -0.066, 8.389], [-9.778, 1.801, 8.851], [-1.923, 2.605, 8.788], [-1.844, 4.604, 8.824], [-5.087, 0.121, 9.784], [-2.437, 1.136, 10.362], [-9.555, -0.196, 10.52], [-7.32, 0.946, 10.445], [-9.104, 1.676, 10.758], [-7.854, 3.387, 10.836], [-0.639, 3.219, 10.922], [-5.364, 3.015, 10.84], [-2.982, 3.439, 10.934], [-1.763, 4.97, 11.09], [-6.464, 4.843, 11.146], [-4.245, 0.966, 11.447], [-6.684, 2.059, 12.171], [-1.818, 2.11, 12.243], [-9.09, 4.237, 12.335], [-4.212, 3.969, 12.409], [-5.712, 0.135, 13.23], [-2.748, 0.14, 13.229], [-7.51, 0.099, 13.257], [-0.964, 0.134, 13.287], [-9.1, 1.904, 13.978], [-4.247, 1.961, 14.167], [-6.658, 3.819, 14.286], [-1.823, 3.843, 14.334], [-4.246, 4.894, 15.145], [-9.091, 4.907, 15.065], [-1.801, 1.148, 15.218], [-6.681, 1.139, 15.202], [-5.196, 2.947, 16.156], [-0.317, 2.938, 16.089], [-3.291, 2.948, 16.161], [-8.163, 2.936, 16.085], [-6.672, 4.771, 17.05], [-1.809, 4.776, 17.067], [-4.238, 1.016, 17.198], [-9.101, 1.014, 17.161], [-6.678, 2.076, 17.993], [-1.804, 2.082, 18.01], [-4.24, 3.931, 18.14], [-9.098, 3.926, 18.094], [-7.628, 0.142, 19.039], [-2.759, 0.143, 19.058], [-5.718, 0.142, 19.044], [-0.858, 0.145, 19.057], [-9.108, 1.974, 19.965], [-4.227, 1.959, 19.985], [-6.668, 3.807, 20.068], [-1.809, 3.817, 20.107]]}, "structure_relaxed_in_r2scan": {"lattice_angstrom": [[0.0, 5.61, 0.0], [-9.716, 0.0, 0.0], [-1.971, -1.224, 36.414]], "species": ["Ta", "Ta", "Ta", "Ta", "B", "B", "B", "B", "Ta", "Ta", "Ta", "Ta", "Ta", "Ta", "Ta", "Ta", "O", "O", "O", "O", "O", "O", "O", "Zn", "Zn", "Zn", "Zn", "Zn", "Zn", "O", "O", "O", "O", "O", "O", "Zn", "Zn", "Zn", "Zn", "Zn", "Zn", "O", "O", "O", "O", "O", "O", "Zn", "Zn", "Zn", "Zn", "Zn", "Zn", "O", "O", "O", "O", "O", "O", "Zn", "Zn", "Zn", "Zn", "Zn", "Zn", "O", "O", "O", "O", "O", "O", "Zn", "Zn", "Zn", "Zn", "Zn", "Zn", "O", "O", "O", "O", "O", "O", "Zn", "Zn", "Zn", "Zn", "Zn", "Zn", "O", "O", "O", "O", "O", "O", "Zn", "Zn", "Zn", "Zn", "Zn", "Zn", "Zn", "Zn", "Zn", "O", "O", "O", "O", "Zn", "Zn", "O", "Zn", "O", "O", "O", "O", "O", "Ta", "O", "O", "O", "O", "Ta", "Ta", "Ta", "Ta", "Ta", "Ta", "Ta", "B", "B", "B", "B", "Ta", "Ta", "Ta", "Ta", "Ta", "Ta", "Ta", "Ta", "B", "B", "B", "B", "Ta", "Ta", "Ta", "Ta", "Ta", "Ta", "Ta", "Ta", "B", "B", "B", "B", "Ta", "Ta", "Ta", "Ta"], "cartesian_positions_angstrom": [[-2.286, 0.513, -15.644], [-7.15, 0.527, -15.658], [-4.712, 2.372, -15.526], [-9.592, 2.367, -15.493], [-3.266, 4.208, -14.63], [-8.167, 4.23, -14.577], [-6.16, 4.219, -14.606], [-1.316, 4.202, -14.576], [-4.684, 0.367, -13.767], [-7.19, 2.335, -13.682], [-9.604, 0.389, -13.664], [-2.295, 2.319, -13.622], [-4.83, 3.277, -12.664], [-9.509, 3.366, -12.594], [-7.082, 5.148, -12.563], [-2.367, 5.106, -12.512], [-5.813, 1.356, -12.4], [-8.402, 1.389, -12.296], [-1.207, 1.222, -12.253], [-2.906, 3.195, -11.815], [-5.063, 2.93, -10.587], [-3.089, 5.644, -10.642], [-6.647, 5.496, -10.523], [-3.358, 1.932, -10.206], [-6.719, 1.898, -10.111], [-4.838, 4.815, -10.053], [-8.207, 4.327, -10.119], [-9.292, 2.114, -9.991], [-1.11, 4.56, -10.075], [-3.21, 1.907, -8.246], [-4.812, 4.707, -8.096], [-8.101, 4.604, -8.124], [-6.448, 1.842, -8.094], [-0.008, 1.82, -8.099], [-1.576, 4.653, -8.176], [-4.84, 2.814, -7.543], [-3.176, 0.036, -7.567], [-6.486, 5.577, -7.53], [-1.616, 2.794, -7.511], [-9.68, 5.569, -7.48], [-8.062, 2.751, -7.449], [-6.469, -0.016, -5.536], [-8.088, 2.787, -5.493], [-3.215, 0.008, -5.573], [-4.839, 2.803, -5.552], [0.009, -0.014, -5.516], [-1.616, 2.801, -5.543], [-8.079, 4.666, -4.898], [-0.003, 1.859, -4.901], [-4.835, 4.676, -4.926], [-6.448, 1.854, -4.911], [-1.621, 4.67, -4.906], [-3.235, 1.864, -4.906], [-8.097, 4.675, -2.929], [0.0, 1.87, -2.929], [-4.858, 4.675, -2.929], [-6.478, 1.87, -2.929], [-1.619, 4.675, -2.929], [-3.239, 1.87, -2.929], [-6.478, 0.0, -2.296], [-8.097, 2.805, -2.296], [-3.239, 0.0, -2.296], [-4.858, 2.805, -2.296], [0.0, 0.0, -2.296], [-1.619, 2.805, -2.296], [-6.478, 0.0, -0.316], [-8.097, 2.805, -0.316], [-3.239, 0.0, -0.316], [-4.858, 2.805, -0.316], [0.0, 0.0, -0.316], [-1.619, 2.805, -0.316], [-8.097, 4.675, 0.316], [0.0, 1.87, 0.316], [-4.858, 4.675, 0.316], [-6.478, 1.87, 0.316], [-1.619, 4.675, 0.316], [-3.239, 1.87, 0.316], [-8.097, 4.675, 2.296], [0.0, 1.87, 2.296], [-4.858, 4.675, 2.296], [-6.478, 1.87, 2.296], [-1.619, 4.675, 2.296], [-3.239, 1.87, 2.296], [-6.478, 0.0, 2.929], [-8.097, 2.805, 2.929], [-3.239, 0.0, 2.929], [-4.858, 2.805, 2.929], [0.0, 0.0, 2.929], [-1.619, 2.805, 2.929], [-6.483, 0.0, 4.919], [-8.106, 2.806, 4.952], [-3.211, 0.004, 4.948], [-4.835, 2.755, 4.885], [-0.042, -0.034, 4.989], [-1.646, 2.809, 4.971], [-8.086, 4.691, 5.566], [-0.023, 1.858, 5.306], [-4.843, 4.628, 5.465], [-6.445, 1.878, 5.542], [-1.674, 4.644, 5.71], [-3.261, 1.859, 5.656], [-8.018, 2.866, 8.143], [-6.362, 5.668, 8.05], [-4.901, 2.815, 8.408], [-4.87, 4.511, 7.399], [-6.461, 1.934, 7.522], [-8.055, 4.717, 7.581], [-3.292, 1.869, 7.653], [-0.028, 5.476, 8.205], [-3.409, -0.031, 8.208], [-9.608, 1.839, 8.533], [-1.736, 2.661, 8.552], [-1.704, 4.566, 7.768], [-5.03, 0.21, 9.576], [-2.361, 0.984, 10.173], [-9.71, -0.235, 10.259], [-7.336, 0.96, 10.158], [-9.111, 1.573, 10.721], [-7.895, 3.392, 10.546], [-0.684, 3.091, 10.674], [-5.43, 3.149, 10.534], [-2.999, 3.396, 10.69], [-1.8, 4.905, 11.122], [-6.531, 4.917, 11.003], [-4.227, 0.84, 11.278], [-6.648, 2.063, 11.926], [-1.902, 2.087, 12.076], [-9.103, 4.169, 12.113], [-4.272, 3.93, 12.204], [-5.718, 0.164, 13.06], [-2.792, 0.142, 13.115], [-7.61, 0.172, 13.037], [-0.905, 0.156, 13.13], [-9.113, 2.005, 13.83], [-4.276, 1.982, 13.978], [-6.689, 3.835, 14.038], [-1.851, 3.834, 14.119], [-4.276, 4.888, 14.978], [-9.104, 4.916, 14.901], [-1.821, 1.161, 15.07], [-6.708, 1.161, 15.035], [-5.241, 2.974, 15.972], [-0.351, 2.979, 15.934], [-3.305, 2.971, 15.984], [-8.162, 2.974, 15.932], [-6.688, 4.793, 16.852], [-1.839, 4.79, 16.868], [-4.26, 1.046, 17.0], [-9.117, 1.048, 16.968], [-6.694, 2.095, 17.854], [-1.83, 2.097, 17.87], [-4.266, 3.956, 17.986], [-9.121, 3.962, 17.963], [-7.668, 0.168, 18.87], [-2.8, 0.16, 18.885], [-5.724, 0.165, 18.879], [-0.867, 0.17, 18.884], [-9.128, 2.004, 19.786], [-4.252, 1.985, 19.797], [-6.698, 3.842, 19.883], [-1.829, 3.847, 19.909]]}}, {"contact_face": "(110)", "contact_strains_percent": [4.7, 1.7], "area_angstrom2": 63.6, "formula": "B18O64Ta46Zn56", "electron_barrier_eV": -0.64, "hole_barrier_eV": 3.13, "interface_energy_J_per_m2": -0.92, "rough_electron_barrier_at_the_opposite_face_eV": 0.14, "depth_of_the_deepest_atom_whose_bonding_differs_from_the_bulks_angstrom": 5.5, "k_mesh": [4, 4, 1], "largest_force_eV_per_angstrom": 0.101, "relaxation_settled": true, "thickest_mixed_layer_angstrom": 1.2, "contact_atoms": 64, "contact_atoms_over_3.6_angstrom_from_the_semiconductors": 32, "structure_from_the_learned_potential": {"lattice_angstrom": [[-1.619, 8.415, 0.0], [-6.478, -5.61, 0.0], [1.24, 3.441, 36.954]], "species": ["Ta", "Ta", "Ta", "B", "B", "B", "B", "B", "B", "Ta", "Ta", "Ta", "Ta", "Ta", "Ta", "Ta", "Ta", "Ta", "O", "Zn", "Ta", "O", "O", "O", "O", "O", "O", "Zn", "Zn", "Zn", "Zn", "Zn", "Zn", "O", "O", "O", "O", "O", "O", "O", "Zn", "Zn", "Zn", "Zn", "Zn", "Zn", "Zn", "O", "O", "O", "O", "O", "O", "O", "Zn", "Zn", "Zn", "Zn", "Zn", "Zn", "Zn", "O", "O", "O", "O", "O", "O", "O", "Zn", "Zn", "Zn", "Zn", "Zn", "Zn", "Zn", "O", "O", "O", "O", "O", "O", "O", "Zn", "Zn", "Zn", "Zn", "Zn", "Zn", "Zn", "O", "O", "O", "O", "O", "O", "O", "Zn", "Zn", "Zn", "Zn", "Zn", "Zn", "Zn", "O", "O", "O", "O", "O", "O", "O", "Zn", "Zn", "Zn", "Zn", "Zn", "Zn", "Zn", "Zn", "Zn", "Zn", "O", "O", "O", "O", "Zn", "Zn", "O", "Zn", "O", "Zn", "O", "Ta", "O", "O", "O", "O", "O", "O", "O", "Ta", "Ta", "O", "Ta", "Ta", "Ta", "Ta", "Ta", "Ta", "Ta", "Ta", "Ta", "B", "B", "B", "B", "B", "B", "Ta", "Ta", "Ta", "Ta", "Ta", "Ta", "Ta", "Ta", "Ta", "Ta", "Ta", "Ta", "B", "B", "B", "B", "B", "B", "Ta", "Ta", "Ta", "Ta", "Ta", "Ta", "Ta", "Ta", "Ta"], "cartesian_positions_angstrom": [[-6.512, -0.86, -15.434], [-1.692, 0.068, -15.41], [-4.932, 3.84, -15.394], [-5.511, 1.352, -14.761], [-2.635, 4.551, -14.752], [-0.639, 2.218, -14.742], [-5.81, -4.835, -14.748], [-4.224, -0.142, -14.728], [-3.897, 6.028, -14.714], [-1.558, 6.731, -14.147], [-3.208, 2.024, -14.072], [-4.871, -2.632, -13.949], [-1.196, 3.73, -12.89], [-5.458, 0.159, -12.746], [-0.564, 0.888, -12.758], [-5.911, 2.926, -12.793], [-2.734, -0.777, -12.774], [-3.83, 4.793, -12.712], [-5.722, -1.86, -12.226], [-1.44, 6.227, -11.689], [-3.184, 1.882, -11.296], [-5.595, -4.781, -11.349], [-2.634, -2.235, -11.271], [-4.122, 0.034, -11.188], [-1.748, 0.384, -11.148], [-4.485, 3.493, -11.12], [-1.501, 2.978, -10.839], [-6.493, 1.669, -10.124], [-6.187, -3.345, -10.022], [-5.305, 4.941, -9.974], [-2.885, 7.192, -9.988], [-4.851, -1.304, -9.938], [-1.566, 4.762, -9.891], [-3.249, 1.871, -8.461], [-6.452, 1.895, -8.229], [-1.624, -0.953, -8.138], [-4.858, 4.692, -8.098], [-6.51, -3.763, -8.127], [-1.618, 4.645, -8.009], [-4.859, -0.876, -8.033], [-4.762, 2.777, -7.605], [-3.216, 0.114, -7.583], [-1.716, 2.704, -7.552], [-1.604, 8.415, -7.504], [-3.265, 5.606, -7.423], [-4.898, -2.795, -7.424], [-6.475, 0.045, -7.438], [-4.866, -2.804, -5.485], [-6.476, 0.015, -5.498], [-3.222, 0.021, -5.595], [-4.85, 2.795, -5.616], [0.006, -0.004, -5.55], [-1.639, 2.788, -5.574], [-3.243, 5.61, -5.486], [-6.505, -3.741, -4.899], [-1.614, 4.65, -4.902], [-4.828, -0.914, -4.905], [-6.462, 1.892, -4.897], [-1.627, -0.921, -4.9], [-3.252, 1.869, -4.898], [-4.865, 4.643, -4.898], [-6.478, -3.74, -2.929], [-1.619, 4.675, -2.929], [-4.858, -0.935, -2.929], [-6.478, 1.87, -2.929], [-1.619, -0.935, -2.929], [-3.239, 1.87, -2.929], [-4.858, 4.675, -2.929], [-4.858, -2.805, -2.296], [-6.478, 0.0, -2.296], [-3.239, 0.0, -2.296], [-4.858, 2.805, -2.296], [0.0, 0.0, -2.296], [-1.619, 2.805, -2.296], [-3.239, 5.61, -2.296], [-4.858, -2.805, -0.316], [-6.478, 0.0, -0.316], [-3.239, 0.0, -0.316], [-4.858, 2.805, -0.316], [0.0, 0.0, -0.316], [-1.619, 2.805, -0.316], [-3.239, 5.61, -0.316], [-6.478, -3.74, 0.316], [-1.619, 4.675, 0.316], [-4.858, -0.935, 0.316], [-6.478, 1.87, 0.316], [-1.619, -0.935, 0.316], [-3.239, 1.87, 0.316], [-4.858, 4.675, 0.316], [-6.478, -3.74, 2.296], [-1.619, 4.675, 2.296], [-4.858, -0.935, 2.296], [-6.478, 1.87, 2.296], [-1.619, -0.935, 2.296], [-3.239, 1.87, 2.296], [-4.858, 4.675, 2.296], [-4.858, -2.805, 2.929], [-6.478, 0.0, 2.929], [-3.239, 0.0, 2.929], [-4.858, 2.805, 2.929], [0.0, 0.0, 2.929], [-1.619, 2.805, 2.929], [-3.239, 5.61, 2.929], [-4.83, -2.8, 4.935], [-6.457, 0.002, 4.949], [-3.272, -0.036, 5.023], [-4.899, 2.797, 4.983], [0.034, 0.026, 4.985], [-1.683, 2.826, 4.837], [-3.227, 5.601, 4.898], [-6.49, -3.676, 5.43], [-1.601, 4.716, 5.697], [-4.931, -0.986, 5.694], [-6.485, 1.824, 5.67], [-1.6, -0.941, 5.253], [-3.258, 1.879, 5.478], [-4.851, 4.679, 5.558], [-1.104, 2.998, 7.388], [-4.598, 2.826, 8.003], [-2.994, 0.01, 7.892], [-4.616, 4.717, 7.543], [-4.642, -1.004, 7.737], [-2.93, 1.896, 7.522], [-6.336, 1.835, 7.722], [-2.748, 5.487, 7.82], [0.28, -0.019, 8.646], [-1.497, -1.028, 8.624], [-4.454, -2.845, 8.615], [-6.375, -3.651, 8.731], [-6.062, 0.057, 8.644], [-0.992, 4.327, 9.075], [-1.084, 2.831, 10.226], [-5.402, 4.462, 10.19], [-3.079, 3.007, 10.627], [-0.792, 8.107, 10.593], [-2.386, 5.771, 10.695], [-1.533, 0.874, 10.637], [-5.715, 0.576, 10.597], [-3.928, -1.415, 10.639], [-2.002, -1.126, 10.778], [-5.215, 2.622, 10.828], [-6.016, -2.976, 11.401], [-0.859, 6.462, 12.023], [-4.043, -3.019, 12.07], [-2.991, 4.529, 12.247], [-4.671, -0.181, 12.23], [0.072, 0.697, 12.311], [-2.694, 1.61, 12.253], [-0.369, 3.555, 13.248], [-5.179, 2.733, 13.503], [-1.937, -1.068, 13.564], [-4.259, -1.756, 14.128], [-2.66, 2.926, 14.17], [-1.014, 7.576, 14.12], [-6.204, 0.493, 14.093], [-4.557, 5.128, 14.151], [-1.376, 1.413, 14.177], [-3.689, 0.724, 14.834], [-1.999, 5.376, 14.78], [-5.309, -3.912, 14.785], [-5.743, -1.074, 16.125], [-4.115, 3.61, 16.184], [-0.87, -0.129, 16.177], [-6.277, 1.737, 16.157], [-3.043, -2.01, 16.163], [-1.409, 2.687, 16.157], [-2.042, 5.405, 17.516], [-5.283, -3.945, 17.514], [-3.665, 0.73, 17.53], [-6.223, 0.484, 18.194], [-4.599, 5.158, 18.185], [-1.37, 1.427, 18.193], [-1.028, 7.576, 18.193], [-4.278, -1.761, 18.181], [-2.645, 2.898, 18.195], [-5.189, 2.682, 18.836], [-1.951, -1.059, 18.841], [-0.329, 3.619, 18.836], [-0.905, 6.387, 20.301], [-4.151, -2.969, 20.266], [-2.537, 1.707, 20.309], [0.149, 0.771, 20.108], [-4.691, -0.172, 20.121], [-3.078, 4.506, 20.108]]}, "structure_relaxed_in_r2scan": {"lattice_angstrom": [[-1.619, 8.415, 0.0], [-6.478, -5.61, 0.0], [1.29, 3.255, 36.996]], "species": ["Ta", "Ta", "Ta", "B", "B", "B", "B", "B", "B", "Ta", "Ta", "Ta", "Ta", "Ta", "Ta", "Ta", "Ta", "Ta", "O", "Zn", "Ta", "O", "O", "O", "O", "O", "O", "Zn", "Zn", "Zn", "Zn", "Zn", "Zn", "O", "O", "O", "O", "O", "O", "O", "Zn", "Zn", "Zn", "Zn", "Zn", "Zn", "Zn", "O", "O", "O", "O", "O", "O", "O", "Zn", "Zn", "Zn", "Zn", "Zn", "Zn", "Zn", "O", "O", "O", "O", "O", "O", "O", "Zn", "Zn", "Zn", "Zn", "Zn", "Zn", "Zn", "O", "O", "O", "O", "O", "O", "O", "Zn", "Zn", "Zn", "Zn", "Zn", "Zn", "Zn", "O", "O", "O", "O", "O", "O", "O", "Zn", "Zn", "Zn", "Zn", "Zn", "Zn", "Zn", "O", "O", "O", "O", "O", "O", "O", "Zn", "Zn", "Zn", "Zn", "Zn", "Zn", "Zn", "Zn", "Zn", "Zn", "O", "O", "O", "O", "Zn", "Zn", "O", "Zn", "O", "Zn", "O", "Ta", "O", "O", "O", "O", "O", "O", "O", "Ta", "Ta", "O", "Ta", "Ta", "Ta", "Ta", "Ta", "Ta", "Ta", "Ta", "Ta", "B", "B", "B", "B", "B", "B", "Ta", "Ta", "Ta", "Ta", "Ta", "Ta", "Ta", "Ta", "Ta", "Ta", "Ta", "Ta", "B", "B", "B", "B", "B", "B", "Ta", "Ta", "Ta", "Ta", "Ta", "Ta", "Ta", "Ta", "Ta"], "cartesian_positions_angstrom": [[-6.424, -0.918, -15.448], [-1.58, 0.062, -15.437], [-4.794, 3.794, -15.418], [-5.789, 1.638, -14.75], [-2.304, 4.053, -14.766], [-0.953, 2.5, -14.752], [-5.453, -5.284, -14.738], [-3.878, -0.607, -14.747], [-4.175, 6.277, -14.721], [-1.639, 6.564, -14.133], [-3.267, 1.878, -14.058], [-4.847, -2.782, -13.994], [-1.159, 3.699, -12.733], [-5.357, 0.043, -12.898], [-0.518, 0.844, -12.884], [-5.865, 2.84, -12.671], [-2.656, -0.807, -12.707], [-3.792, 4.754, -12.805], [-5.657, -1.967, -12.261], [-1.304, 6.281, -11.662], [-3.239, 1.826, -11.306], [-5.588, -4.761, -11.338], [-2.556, -2.303, -11.271], [-4.07, -0.076, -11.244], [-1.694, 0.416, -11.168], [-4.397, 3.527, -11.149], [-1.621, 2.954, -10.818], [-6.404, 1.633, -10.036], [-6.258, -3.381, -10.05], [-5.294, 5.03, -10.04], [-2.78, 7.231, -10.014], [-5.145, -1.169, -9.962], [-1.301, 4.78, -9.863], [-3.258, 1.868, -8.398], [-6.439, 1.881, -8.133], [-1.616, -0.953, -8.149], [-4.884, 4.704, -8.151], [-6.513, -3.773, -8.119], [-1.632, 4.654, -7.985], [-4.834, -0.892, -8.004], [-4.762, 2.806, -7.598], [-3.206, 0.096, -7.59], [-1.714, 2.715, -7.557], [-1.608, 8.404, -7.5], [-3.281, 5.609, -7.463], [-4.904, -2.795, -7.454], [-6.46, 0.017, -7.407], [-4.867, -2.809, -5.498], [-6.476, 0.009, -5.463], [-3.217, 0.018, -5.574], [-4.843, 2.808, -5.595], [0.009, -0.006, -5.534], [-1.636, 2.791, -5.561], [-3.25, 5.611, -5.504], [-6.502, -3.741, -4.908], [-1.626, 4.654, -4.91], [-4.821, -0.922, -4.913], [-6.455, 1.896, -4.903], [-1.623, -0.925, -4.907], [-3.248, 1.868, -4.905], [-4.865, 4.656, -4.904], [-6.478, -3.74, -2.929], [-1.619, 4.675, -2.929], [-4.858, -0.935, -2.929], [-6.478, 1.87, -2.929], [-1.619, -0.935, -2.929], [-3.239, 1.87, -2.929], [-4.858, 4.675, -2.929], [-4.858, -2.805, -2.296], [-6.478, 0.0, -2.296], [-3.239, 0.0, -2.296], [-4.858, 2.805, -2.296], [0.0, 0.0, -2.296], [-1.619, 2.805, -2.296], [-3.239, 5.61, -2.296], [-4.858, -2.805, -0.316], [-6.478, 0.0, -0.316], [-3.239, 0.0, -0.316], [-4.858, 2.805, -0.316], [0.0, 0.0, -0.316], [-1.619, 2.805, -0.316], [-3.239, 5.61, -0.316], [-6.478, -3.74, 0.316], [-1.619, 4.675, 0.316], [-4.858, -0.935, 0.316], [-6.478, 1.87, 0.316], [-1.619, -0.935, 0.316], [-3.239, 1.87, 0.316], [-4.858, 4.675, 0.316], [-6.478, -3.74, 2.296], [-1.619, 4.675, 2.296], [-4.858, -0.935, 2.296], [-6.478, 1.87, 2.296], [-1.619, -0.935, 2.296], [-3.239, 1.87, 2.296], [-4.858, 4.675, 2.296], [-4.858, -2.805, 2.929], [-6.478, 0.0, 2.929], [-3.239, 0.0, 2.929], [-4.858, 2.805, 2.929], [0.0, 0.0, 2.929], [-1.619, 2.805, 2.929], [-3.239, 5.61, 2.929], [-4.824, -2.818, 4.904], [-6.469, -0.022, 4.942], [-3.256, -0.026, 4.992], [-4.886, 2.774, 4.968], [0.05, 0.011, 4.94], [-1.677, 2.892, 4.832], [-3.285, 5.615, 4.881], [-6.471, -3.692, 5.578], [-1.628, 4.721, 5.711], [-4.916, -1.001, 5.644], [-6.479, 1.808, 5.667], [-1.578, -0.932, 5.231], [-3.207, 1.899, 5.491], [-4.87, 4.652, 5.588], [-1.106, 2.77, 7.467], [-4.637, 2.749, 8.133], [-3.016, -0.013, 7.938], [-4.692, 4.644, 7.609], [-4.649, -1.008, 7.678], [-2.985, 1.842, 7.526], [-6.337, 1.713, 7.686], [-2.801, 5.456, 7.773], [0.335, -0.21, 8.709], [-1.562, -1.071, 8.691], [-4.544, -2.832, 8.472], [-6.16, -3.875, 8.943], [-6.18, -0.074, 8.598], [-0.884, 4.013, 9.087], [-0.884, 2.594, 10.329], [-4.751, 4.187, 10.68], [-2.844, 2.575, 10.624], [-0.573, 7.884, 10.607], [-2.296, 5.603, 10.639], [-1.293, 0.585, 10.772], [-5.702, 0.234, 10.561], [-3.83, -1.772, 10.619], [-1.94, -1.345, 10.784], [-5.03, 2.241, 10.893], [-5.829, -3.277, 11.491], [-0.822, 6.111, 12.119], [-3.964, -3.206, 12.309], [-3.037, 4.21, 12.102], [-4.566, -0.43, 12.158], [0.213, 0.386, 12.318], [-2.542, 1.313, 12.367], [-0.338, 3.194, 13.33], [-5.204, 2.291, 13.527], [-1.955, -1.419, 13.593], [-4.486, -1.715, 14.186], [-2.829, 2.931, 14.178], [-1.138, 7.467, 14.212], [-5.896, -0.144, 14.14], [-4.201, 4.532, 14.197], [-1.117, 0.88, 14.25], [-3.559, 0.465, 14.9], [-1.865, 5.127, 14.774], [-5.179, -4.19, 14.865], [-5.742, -1.43, 16.186], [-4.096, 3.248, 16.206], [-0.86, -0.493, 16.217], [-6.27, 1.379, 16.212], [-3.032, -2.365, 16.203], [-1.402, 2.332, 16.205], [-1.903, 5.157, 17.54], [-5.152, -4.188, 17.562], [-3.517, 0.482, 17.579], [-5.854, -0.152, 18.219], [-4.235, 4.542, 18.22], [-1.014, 0.811, 18.221], [-1.23, 7.6, 18.225], [-4.489, -1.726, 18.223], [-2.85, 2.934, 18.23], [-5.206, 2.305, 18.877], [-1.964, -1.442, 18.871], [-0.359, 3.24, 18.871], [-0.859, 6.065, 20.163], [-4.085, -3.275, 20.169], [-2.483, 1.382, 20.191], [0.214, 0.469, 20.292], [-4.638, -0.481, 20.321], [-3.029, 4.2, 20.295]]}}], "notes_on_the_results": {"notes": ["in cells 1 and 2 one or more of the contact's atoms have at least four O neighbours, as in their oxide, which the mixed layer's thickness can miss; the barrier is that of this reacted interface", "in cells 1 and 2 the two interfaces together hold much more O than the semiconductor's formula gives, as the search could add and remove atoms; a real contact with less O to draw on could have another barrier", "at electron barriers under 0.37 eV the Fermi level is inside r²SCAN's own conduction band, whose electrons may hold the barrier up", "a negative interface energy may mean that the two crystals gain by reacting, or may come from where a free chemical potential was put in its range. The barrier is that of the arrangements found, and another search could give a different one", "the search could add or remove atoms at the chemical potentials given, as if from a reservoir, and the interface energy includes what that gained; had the two crystals been their only source, with pure elements left over, the same cells would give 1.40 J/m², or less if those elements reacted in turn"]}, "run_times": ["structure search with the learned potential PET-MAD, 4 runs (131 to 190 atoms): 512 to 1,127 s each on 16 vCPUs (AMD EPYC, Intel Xeon).", "r²SCAN relaxation in our DFT code, 2 runs (161 to 184 atoms): 246 to 688 s each on 16 vCPUs (AMD EPYC).", "r²SCAN single point in our DFT code (161 atoms): 1,041 s on 16 vCPUs (AMD EPYC).", "r²SCAN single point in our DFT code (184 atoms): 241 s on 16 vCPUs (AMD EPYC)."]}